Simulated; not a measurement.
{"formula": "In8SbAs7", "space_group": "F-43m", "property": "dilute substitutional solute", "of": {"solute": "Y"}, "method": {"name": "r²SCAN+rVV10 supercell, relaxed in a fixed cell and corrected for its strain", "program": "dft", "known_error": "In pure non-magnetic metals, plain r²SCAN missed 22 measured heats of solution by 0.13 eV on average and up to 0.5, 32 changes of volume by 0.6 Å³ and up to 3.8, with transition metals' the worst, and 18 bindings with a vacancy by 0.07 eV and up to 0.2, and all three heats at saturation were 0.3 to 0.7 eV too high; no compound was checked."}, "notes": ["One atom of Y took the place of one of In or As or Sb in a supercell of 64 atoms that repeats every 12.3 Å, and the atoms were relaxed in the fixed cell. Each of five unlike sites was calculated.", "No site between the atoms was calculated. Each relaxation kept its starting symmetry, so a lower form with less would have been missed. Zero-point motion and the entropy of vibrations are left out.", "An element's sites are numbered in the order in which the structure lists them.", "The values leave out spin–orbit coupling."], "caution": "Some of these results are doubtful; see the notes after them.", "structure": {"cell": {"a": 12.278}, "sites": [["In", "16e", 0.1295, 0.1295, 0.1295], ["In", "16e", 0.6247, 0.6247, 0.6247], ["Sb", "4a", 0, 0, 0], ["As", "4b", 0.5, 0.5, 0.5], ["As", "24g", 0.5005, 0.25, 0.25]], "relaxed_in": "r²SCAN+rVV10", "starting_structure": "an ordered model of a disordered alloy, made by putting other elements into a structure from the Materials Project or the Crystallography Open Database and relaxing it with the learned potential PET-OMat"}, "values": {"replaces": "In", "site": ["In", "16e", 0.6247, 0.6247, 0.6247], "heat_of_solution_from_its_element_eV": -1.78, "chemical_potential_of_the_replaced_atom_for_that_heat_from_its_element_eV": -0.4, "heat_of_solution_at_saturation_eV": 1.56, "change_of_volume_Å3_per_solute_atom": 11.1}, "ground_state": {"method": "r²SCAN+rVV10", "program": "dft", "energy_above_hull_meV_per_atom": 12, "magnetic_order": "none"}, "notes_on_the_results": {"notes": ["Its heat of solution on In2 is −1.78 eV, counted from hcp Y (space group P6_3/mmc, ferromagnetic in r²SCAN+rVV10, unlike the real metal; the moments lower it by about 40 meV per atom), so dissolving it gives off heat. That is for the growth of the host that favours the solute most, with a chemical potential, counted from the element at 0 K, of −0.40 eV for In, in equilibrium with elemental Sb and solid InAs from the Materials Project. It would be −1.49 eV on In1, 2.43 eV on As2, 3.68 eV on As1 and 3.93 eV on Sb, in the growth that favours each. So those differences aren't site preferences. In a growth in which the host is poorest in In, the Y prefers the site of In2 to that of As2 by 4.61 eV. In a growth in which the host is poorest in As, the Y prefers the site of In2 to that of As2 by 3.81 eV. In a growth in which the host is poorest in Sb, the Y prefers the site of In2 to that of As2 by 3.81 eV. At saturation the heat on In2 is 1.56 eV, with chemical potentials, counted from the elements at 0 K, of −2.94 eV for Y and 0.00 eV for In, in equilibrium with solid InSb from the Materials Project and solid YAs from the Materials Project. The higher that is, the less dissolves.", "Relaxing moves the nearest atoms: 4 As by 0.11 Å outwards on average. By the cell's stress and the host's bulk modulus, each atom of Y would swell the crystal by 11.1 Å³, or 38% of a mean atom's volume. No moment was put on the solute.", "With the Y on As2, a check fails. The electrons or holes that it frees crowd the bands of so small a supercell, which can make its energy far too high. With the Y on As1, a check fails. The electrons or holes that it frees crowd the bands of so small a supercell, which can make its energy far too high. With the Y on Sb, a check fails. The electrons or holes that it frees crowd the bands of so small a supercell, which can make its energy far too high. That bears on no value, but does on any figure above for that site or pair.", "Only the neutral solute was calculated. The host's bands only touch or overlap slightly, so the real crystal may have a gap, and a charged solute may then cost less.", "The remaining notes are on the crystal's structure and ground state.", "The ground state's bands, in r²SCAN+rVV10, touch or overlap only slightly, and that functional can close a real gap."]}, "run_times": {"this_property": ["Choice of a supercell: 2 s on 16 vCPUs (AMD EPYC).", "r²SCAN+rVV10 single point, 8 runs: from 17 s (16 atoms, 500 k-points) to 9.3 min (64 atoms, 5×5×5 k-mesh) on 16 vCPUs, summing to 20 min.", "r²SCAN+rVV10 relaxation in a fixed cell, 10 runs (64 atoms, 3×3×3 k-mesh): from 54 s (4 steps) to 5.3 min (7 steps) on 16 vCPUs, summing to 21 min.", "Together these used 11 vCPU-hours.", "Its runs, timed or not, include those on the perfect crystal, but not any shared ones behind its elements' energies and its competing phases."]}}